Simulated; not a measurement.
{"material": "amorphous SiO₂/largely crystalline HfO₂ with an oxide layer of 75% Nb and 25% Sn", "family": "dipole layers between amorphous silica and largely crystalline hafnia", "design": {"dopant": "Nb", "codopant": "Sn", "share": 25}, "added_cations_1e14_per_cm2": {"Nb": 5.44, "Sn": 1.81}, "method": "Learned potentials made this structure. NEP89 quenched the two films, and PET-MAD relaxed them, and then, with every mass set to 25 u, melted the middle of the stack at 5000 K, held it at 3200 K for 4.5 ps, cooled it to 1400 K in 9 ps and then to 100 K, and relaxed it. r²SCAN at 500 eV (PAW, Γ point, dipole correction) then relaxed it for up to 12 steps, towards 0.12 eV/Å. Atoms tagged 0 stayed where the potentials put them, and those tagged 2 moved as one body. The undoped stacks' and crystalline oxides' values were calculated beforehand in the DFT code, with the same PAW files. A threshold shift is the vacuum step of a blank, which is the same stack with a layer of HfO₂, less this stack's.", "check_against_measurements": "This method missed its check: for six elements, differences between mean shifts were 0.32 V off, where 0.25 was allowed and predicting no change gives 0.44. That supports a large change's direction, and not its size. The other quantities are unchecked. No measured shift was compared for Nb. No measured shift was compared for Sn.", "limits": "There is no silicon channel, gate metal or fixed charge, and the layer was put at the interface by hand. The potentials have no explicit long-range electrostatics. PET-MAD's energies favour large dipoles more than r²SCAN's do, so it probably exaggerates differences between layers. The slab's free faces can set its gap. The melt's height is fixed by an assumed volume for each oxide, which the added thickness mostly repeats.", "note": "This is one small glass. Its step scatters from glass to glass by 0.6 to 1.2 V, depending on the layer, so only the mean of many is a prediction. A state's shares are as the DFT code divides it among the atoms, and another division would give other shares.", "zero_of_the_shifts": "The blank only adds HfO₂ to HfO₂, which should shift nothing, yet its vacuum step lies 0.26 ± 0.05 V from that of the stack with no layer, for an unknown cause. So the zero of these shifts is unsure by about that much, and those from the blank were mostly more negative than the measured ones. This layer's mean shift is negative from the blank and positive from the stack with no layer, so the calculation doesn't show which way it moves a threshold.", "threshold_shift_of_all_cells_V": {"mean": -0.261, "standard_error": 0.077, "cells": 123, "mean_from_the_stack_with_no_layer": 0.012}, "r2SCAN": {"vacuum_step_hafnia_less_silica_eV": -1.631, "slab_gap_eV": 3.407, "highest_filled_state_shares": {"Si": 0.02, "O": 0.95, "Hf": 0.0, "Nb": 0.0, "Sn": 0.02}, "lowest_empty_state_shares": {"Si": 0.02, "O": 0.4, "Hf": 0.02, "Nb": 0.36, "Sn": 0.2}, "threshold_shift_V": -0.282, "largest_force_left_eV_per_angstrom": 0.091, "dopants": {"Nb": {"effective_coordination_number": 4.61, "oxygen_bond_angstrom": 1.926, "share_of_its_oxygens_on_Si": 0.36, "share_of_its_oxygens_on_Hf": 0.5}, "Sn": {"effective_coordination_number": 4.78, "oxygen_bond_angstrom": 2.018, "share_of_its_oxygens_on_Si": 0.67, "share_of_its_oxygens_on_Hf": 0.11}}, "Si_O_Si_bridges": 39, "oxygens_on_one_Si": 18, "O_O_bonds": 0}, "structure_from_the_learned_potentials": {"cell_angstrom": [10.5, 10.5, 30.0], "elements": "Si Si O O O O Si Si O Si Si Si O O Si O O O O O Si Si Si O Si Si O O Si Si O Si O O O O O Si Si O O O O O O O O O O O Si O Si O O O Si O O O Si O O O O O O O O Si Si O O O O O O O O Hf Hf O Hf Hf O O Hf O O Hf Hf O O O Hf O O O O O O O Hf O O Hf Hf Hf Hf O O Hf Hf O O O Hf Hf O O O O O O Hf O O Hf Hf O O O O Hf O O Hf O O O Hf O Hf O O O O Nb Sn O O O Nb Nb O O O O O O O Nb O Sn Nb O O Nb O O O", "tags": "010100010111011111010101011000001110111100011011101101011010000110011010122222112222222112211212121211111112222112212221112122121212211111221111111111111111111111111111111", "positions_angstrom": [[0.085, 1.847, 6.52], [1.191, 8.428, 9.659], [5.733, 1.923, 9.183], [1.56, 4.293, 11.228], [9.48, 2.924, 5.889], [9.494, 8.159, 6.46], [8.336, 3.964, 6.516], [1.45, 0.136, 11.95], [6.788, 7.422, 6.231], [2.68, 3.107, 11.385], [6.862, 1.807, 10.339], [10.407, 0.014, 16.154], [6.843, 3.628, 5.942], [4.073, 6.252, 14.316], [4.345, 8.336, 11.6], [3.743, 3.39, 12.59], [4.141, 5.446, 16.877], [2.143, 10.226, 13.39], [8.656, 5.58, 6.412], [6.905, 5.565, 13.117], [0.212, 9.227, 6.812], [10.453, 4.479, 11.047], [4.4, 2.756, 8.788], [5.452, 5.691, 11.105], [8.275, 7.118, 6.892], [9.008, 6.94, 9.897], [1.75, 9.524, 10.756], [4.267, 8.167, 5.449], [3.259, 9.254, 6.199], [3.869, 7.798, 8.568], [1.657, 8.867, 6.088], [5.261, 3.991, 6.202], [3.711, 1.182, 15.092], [7.916, 7.043, 11.068], [5.366, 4.151, 14.786], [4.216, 2.88, 5.578], [9.664, 1.456, 16.431], [8.636, 2.293, 15.399], [4.975, 5.616, 15.489], [3.56, 3.241, 10.039], [1.594, 2.156, 5.971], [10.28, 0.24, 6.324], [2.362, 7.375, 8.996], [4.554, 8.088, 10.012], [10.02, 9.932, 14.698], [8.092, 7.309, 8.513], [8.256, 1.609, 9.546], [1.983, 1.63, 11.544], [6.642, 0.474, 11.244], [3.715, 9.208, 7.77], [6.6, 6.573, 11.872], [10.326, 0.169, 12.22], [5.203, 6.975, 6.128], [5.832, 7.986, 12.286], [8.313, 3.641, 8.097], [6.766, 3.051, 11.371], [9.247, 0.086, 13.438], [0.012, 2.103, 8.122], [9.752, 5.484, 9.955], [4.516, 6.73, 7.568], [3.172, 1.799, 6.248], [5.078, 5.465, 5.503], [3.427, 1.845, 7.859], [9.876, 4.727, 12.551], [9.977, 3.104, 10.401], [3.462, 0.288, 5.692], [4.916, 3.97, 7.815], [5.896, 1.344, 13.802], [7.901, 9.715, 13.195], [9.313, 2.744, 8.99], [2.701, 6.946, 13.832], [0.502, 9.185, 8.43], [5.693, 6.128, 20.511], [4.34, 4.265, 22.738], [1.864, 2.51, 24.496], [4.673, 6.014, 24.55], [9.923, 2.507, 24.55], [1.864, 6.012, 24.497], [8.313, 0.766, 18.961], [0.411, 7.388, 16.646], [3.23, 9.511, 23.023], [7.113, 9.513, 24.494], [5.818, 7.76, 24.124], [0.566, 4.257, 24.125], [4.34, 0.762, 22.739], [1.812, 7.762, 22.537], [0.565, 7.758, 24.124], [5.664, 9.495, 20.517], [0.424, 2.545, 20.665], [0.569, 0.758, 24.126], [8.481, 9.51, 23.023], [9.237, 3.783, 15.196], [5.752, 2.51, 20.699], [9.593, 0.759, 22.738], [4.371, 2.496, 19.168], [7.063, 7.758, 22.537], [3.097, 7.747, 18.984], [1.864, 9.51, 24.496], [2.955, 9.497, 20.842], [7.114, 6.013, 24.497], [8.176, 6.03, 20.865], [5.51, 0.827, 18.784], [6.936, 4.24, 20.395], [8.303, 7.781, 19.038], [5.562, 7.83, 18.428], [1.696, 7.721, 20.41], [1.686, 4.182, 20.434], [3.229, 6.014, 23.023], [5.815, 0.761, 24.125], [4.672, 9.511, 24.55], [7.11, 2.51, 24.495], [4.188, 9.608, 19.056], [9.553, 9.554, 19.219], [9.923, 6.008, 24.548], [1.813, 4.261, 22.54], [4.924, 9.266, 14.629], [8.48, 2.508, 23.024], [8.48, 6.009, 23.023], [4.67, 2.514, 24.551], [0.461, 9.45, 20.663], [3.002, 2.535, 20.855], [2.15, 7.968, 15.019], [9.59, 4.257, 22.739], [8.254, 2.502, 20.823], [3.23, 2.513, 23.023], [7.062, 0.76, 22.539], [9.532, 6.103, 17.358], [5.815, 4.262, 24.126], [9.599, 2.392, 19.157], [7.06, 4.262, 22.54], [8.615, 4.297, 19.052], [1.813, 0.763, 22.538], [9.591, 7.76, 22.736], [6.807, 7.828, 20.409], [10.073, 6.572, 14.983], [2.946, 5.993, 20.867], [6.854, 0.771, 20.381], [1.696, 5.945, 17.107], [4.341, 7.763, 22.736], [9.923, 9.508, 24.55], [1.624, 0.73, 20.429], [0.408, 5.805, 20.36], [4.361, 6.038, 19.004], [8.201, 9.532, 20.878], [1.524, 0.023, 16.211], [4.375, 9.909, 11.985], [7.176, 2.288, 16.116], [5.689, 8.513, 16.371], [5.563, 4.179, 12.457], [8.777, 1.569, 13.944], [3.905, 2.833, 17.066], [6.134, 6.704, 15.818], [0.032, 4.943, 14.315], [6.067, 10.278, 12.886], [9.959, 9.275, 17.116], [3.12, 7.601, 12.381], [3.104, 4.341, 18.994], [4.025, 9.469, 16.959], [5.626, 4.233, 18.87], [0.281, 0.719, 18.889], [7.088, 9.484, 16.537], [2.219, 4.156, 17.059], [10.329, 7.811, 10.309], [5.268, 2.307, 15.575], [3.018, 10.013, 15.085], [1.633, 5.772, 13.602], [0.328, 7.724, 18.814], [9.393, 6.15, 19.186], [3.014, 0.801, 18.995], [0.854, 3.554, 18.298], [1.412, 3.854, 15.419]]}, "structure_after_r2SCAN": {"cell_angstrom": [10.5, 10.5, 30.0], "elements": "Si Si O O O O Si Si O Si Si Si O O Si O O O O O Si Si Si O Si Si O O Si Si O Si O O O O O Si Si O O O O O O O O O O O Si O Si O O O Si O O O Si O O O O O O O O Si Si O O O O O O O O Hf Hf O Hf Hf O O Hf O O Hf Hf O O O Hf O O O O O O O Hf O O Hf Hf Hf Hf O O Hf Hf O O O Hf Hf O O O O O O Hf O O Hf Hf O O O O Hf O O Hf O O O Hf O Hf O O O O Nb Sn O O O Nb Nb O O O O O O O Nb O Sn Nb O O Nb O O O", "tags": "010100010111011111010101011000001110111100011011101101011010000110011010122222112222222112211212121211111112222112212221112122121212211111221111111111111111111111111111111", "positions_angstrom": [[0.085, 1.847, 6.52], [1.217, 8.431, 9.64], [5.733, 1.923, 9.183], [1.586, 4.262, 11.164], [9.48, 2.924, 5.889], [9.494, 8.159, 6.46], [8.336, 3.964, 6.516], [1.552, 0.127, 11.867], [6.788, 7.422, 6.231], [2.729, 3.116, 11.365], [6.897, 1.759, 10.284], [10.614, -0.029, 15.993], [6.843, 3.628, 5.942], [4.272, 6.18, 14.137], [4.451, 8.322, 11.529], [3.79, 3.415, 12.562], [4.383, 5.392, 16.67], [2.244, 10.173, 13.288], [8.656, 5.58, 6.412], [6.974, 5.511, 13.03], [0.212, 9.227, 6.812], [10.499, 4.503, 10.958], [4.4, 2.756, 8.788], [5.54, 5.65, 11.006], [8.275, 7.118, 6.892], [9.072, 6.942, 9.847], [1.858, 9.52, 10.687], [4.267, 8.167, 5.449], [3.259, 9.254, 6.199], [3.869, 7.798, 8.568], [1.657, 8.867, 6.088], [5.261, 3.991, 6.202], [3.885, 1.136, 14.904], [8.023, 6.977, 11.047], [5.549, 4.055, 14.623], [4.216, 2.88, 5.578], [9.889, 1.429, 16.282], [8.831, 2.263, 15.268], [5.215, 5.548, 15.283], [3.61, 3.293, 10.035], [1.594, 2.156, 5.971], [10.28, 0.24, 6.324], [2.362, 7.375, 8.996], [4.636, 8.072, 9.954], [10.218, 9.93, 14.53], [8.092, 7.309, 8.513], [8.282, 1.57, 9.486], [2.081, 1.625, 11.497], [6.721, 0.392, 11.136], [3.715, 9.208, 7.77], [6.684, 6.516, 11.794], [10.429, 0.173, 12.069], [5.203, 6.975, 6.128], [5.938, 7.946, 12.191], [8.313, 3.641, 8.097], [6.839, 2.978, 11.347], [9.385, 0.058, 13.301], [0.012, 2.103, 8.122], [9.873, 5.505, 9.822], [4.516, 6.73, 7.568], [3.172, 1.799, 6.248], [5.078, 5.465, 5.503], [3.427, 1.845, 7.859], [9.94, 4.82, 12.456], [9.928, 3.122, 10.416], [3.462, 0.288, 5.692], [4.916, 3.97, 7.815], [6.107, 1.271, 13.702], [8.064, 9.652, 13.069], [9.313, 2.744, 8.99], [2.874, 6.862, 13.704], [0.502, 9.185, 8.43], [5.978, 6.046, 20.252], [4.623, 4.18, 22.467], [2.146, 2.424, 24.225], [4.955, 5.929, 24.279], [10.205, 2.422, 24.28], [2.146, 5.927, 24.226], [8.575, 0.67, 18.705], [0.68, 7.378, 16.401], [3.512, 9.426, 22.752], [7.395, 9.428, 24.224], [6.1, 7.675, 23.854], [0.849, 4.172, 23.855], [4.623, 0.677, 22.468], [2.095, 7.677, 22.266], [0.848, 7.673, 23.853], [5.942, 9.416, 20.272], [0.689, 2.452, 20.404], [0.851, 0.672, 23.855], [8.763, 9.425, 22.752], [9.411, 3.758, 15.072], [6.027, 2.431, 20.442], [9.875, 0.674, 22.467], [4.629, 2.426, 18.935], [7.345, 7.673, 22.266], [3.37, 7.669, 18.727], [2.146, 9.425, 24.225], [3.235, 9.413, 20.581], [7.397, 5.928, 24.226], [8.461, 5.947, 20.597], [5.769, 0.752, 18.528], [7.217, 4.16, 20.124], [8.576, 7.693, 18.776], [5.84, 7.771, 18.189], [1.976, 7.639, 20.145], [1.935, 4.088, 20.175], [3.512, 5.929, 22.752], [6.098, 0.675, 23.854], [4.954, 9.426, 24.279], [7.393, 2.425, 24.224], [4.454, 9.54, 18.826], [9.823, 9.464, 18.996], [10.206, 5.923, 24.277], [2.095, 4.176, 22.269], [5.083, 9.186, 14.444], [8.762, 2.423, 22.753], [8.762, 5.924, 22.752], [4.952, 2.429, 24.28], [0.744, 9.363, 20.427], [3.27, 2.457, 20.598], [2.335, 7.885, 14.893], [9.873, 4.171, 22.468], [8.528, 2.417, 20.553], [3.512, 2.428, 22.752], [7.345, 0.675, 22.268], [9.81, 6.03, 17.104], [6.097, 4.177, 23.856], [9.864, 2.307, 18.883], [7.343, 4.177, 22.269], [8.88, 4.213, 18.786], [2.095, 0.678, 22.267], [9.874, 7.674, 22.465], [7.082, 7.746, 20.146], [10.245, 6.613, 14.774], [3.234, 5.913, 20.599], [7.123, 0.691, 20.113], [1.929, 5.887, 16.865], [4.624, 7.678, 22.465], [10.205, 9.423, 24.279], [1.884, 0.649, 20.17], [0.697, 5.73, 20.085], [4.612, 5.948, 18.779], [8.474, 9.441, 20.62], [1.729, -0.091, 16.08], [4.489, 9.885, 11.92], [7.385, 2.251, 16.006], [5.922, 8.428, 16.163], [5.629, 4.138, 12.356], [8.928, 1.539, 13.818], [4.153, 2.762, 16.86], [6.382, 6.629, 15.587], [0.166, 4.95, 14.184], [6.223, 10.19, 12.788], [10.132, 9.206, 16.902], [3.228, 7.568, 12.278], [3.354, 4.257, 18.746], [4.248, 9.392, 16.747], [5.888, 4.155, 18.623], [0.544, 0.623, 18.639], [7.289, 9.454, 16.234], [2.441, 4.103, 16.809], [10.366, 7.826, 10.318], [5.49, 2.216, 15.425], [3.221, 9.965, 14.919], [1.807, 5.693, 13.486], [0.602, 7.663, 18.566], [9.671, 6.065, 18.915], [3.275, 0.722, 18.747], [1.089, 3.497, 18.072], [1.588, 3.769, 15.221]]}, "run_times": ["melt and quench of 2 cells with the learned potential PET-MAD, 64 runs (171 atoms): 3,361 to 6,929 s each on 4 vCPUs (AMD EPYC, Intel Xeon).", "r²SCAN relaxation, 128 runs (171 atoms): 155 to 892 s each on 16 vCPUs (AMD EPYC, Intel Xeon).", "HSE06 single point, 4 runs (171 atoms): 633 to 824 s each on 16 vCPUs (AMD EPYC, Intel Xeon)."]}